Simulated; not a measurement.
{"subject": "Diffusion of one N adatom on bare β-Mo₂N(001)", "series": ["Adatoms on bare β-Mo₂N(001), in which the adatom changes", "N adatoms on bare faces of compounds and semiconductors, in which the substrate changes"], "substrate": "The cell has Mo₆₄N₃₂ and one adatom, in 12.01 × 12.01 Å at 90°, and is 21.9 Å high. The slab was cut from the bulk crystal, with 4 atomic layers. The lowest 2 are held at the bulk's places. The best arrangements from annealing with the learned potential PET-MAD-S were at most 0.01 eV lower in DFT. Its lattice constants are r²SCAN+rVV10's. In r²SCAN+rVV10 this slab is slightly lower with weak magnetic moments, which may be an artefact of the functional. The clean slab was relaxed in each semilocal method, also from one random shake, which found nothing lower by over 0.02 eV.", "method": {"rev-vdW-DF2": "Plane-wave PAW in the DFT code, with a cutoff of 510 eV (the middle of a smooth one), 3 × 3 k-points centred on Γ, Gaussian smearing of 0.15 eV extrapolated to zero, and a dipole correction. Sites and saddles were run without spin, unless a test of each found a lower magnetic state. Each site and saddle is converged to 0.03 eV/Å on DFT's own forces, and each saddle's DFT curvature along its path is negative or nearly zero, unless a doubt says otherwise. Forces had an SCF tolerance of 1e-6 eV an atom, which is looser than the default. Each energy had the default, and the program's search for lower electronic states. In a magnetic slab that search keeps the order of the slab's moments.", "r²SCAN+rVV10": "Converged in the same way in the same cell, with a cutoff of 510 eV. Its points began at rev-vdW-DF2's, and it had no search of its own for other sites or paths.", "RPBE": "Converged in the same way in the same cell, with a cutoff of 510 eV. Its points began at rev-vdW-DF2's, and it had no search of its own for other sites or paths.", "search": "The learned potential PET-MAD-S v1.6.0 and then PET-OMat-S v1.0.0, corrected to this case's 28 rev-vdW-DF2 points, proposed the structures. From 9 unlike places it found 3 sites and traced 5 paths between sites. Exchange with the surface's atoms isn't covered. Every energy here is DFT's, but which sites a saddle joins, and the stability of each point in other directions, rest on that corrected potential.", "left_out": "The energies have no zero-point or thermal part, and no spin–orbit coupling. The cell is neutral, and the surface has no defects but those named."}, "known_errors": ["Against 87 measured barriers on flat faces, mostly of metals, r²SCAN+rVV10's median error is 26% (0.08 eV), more often too high than too low, which misses our mark of 20%. Between cases that share an adatom or a substrate and differ by over 0.1 eV, it has the right order in 169 of 186 pairs, with a mean error of 47% of the mean difference. The measurements have errors too, and those of different laboratories sometimes differ severalfold. Only 9 of them aren't on metals (Ge(001), Si(001), TiO2(110), graphene), and there the median error is 31% (0.09 eV), or 26% in PBEsol.", "Against 26 measured adsorption energies of metal atoms, nearly all on metals, r²SCAN+rVV10's median error is 26% (0.53 eV; always guessing the measured median gives 15%), and it binds too strongly in 21. That misses our mark of 10%.", "A harder search from other starts, begun on another potential, was made for 19 random cases of this sort (4 slower ones, on the less symmetric faces above all, had not ended, and may do worse). It changed 1 of 18 barriers by over 0.03 eV (+0.12 eV), and 3 more had a value in only one of the searches. Rearranged structures are only met by chance, and it met one over 0.1 eV below the usual search's lowest in 4 of those cases. In one its lowest site was 0.1 eV (3%) lower.", "Thicker or wider slabs of this sort weren't tried with an adatom."], "meanings": "An adsorption energy is from the clean slab and the free atom, and is negative where the atom binds. A barrier for hopping is the highest saddle on the lowest route that was found from the adatom's lowest site to a copy of it, less that site's energy. A structure counts as rearranged, and not as a site, if an atom of the slab has left its place, or if the adatom lies over 2 Å below where it would touch the slab from above (by covalent radii).", "doubts": ["Some of these results are doubtful; see the notes after them."], "energies_eV": {"barrier for hopping, in the easiest direction": {"rev-vdW-DF2": 1.335, "r²SCAN+rVV10": 1.167, "RPBE": 1.118}, "barrier for hopping, in any other direction": {"rev-vdW-DF2": 2.317, "r²SCAN+rVV10": 2.319, "RPBE": 2.219}, "adsorption energy": {"rev-vdW-DF2": -6.31, "r²SCAN+rVV10": -5.965, "RPBE": -5.708}}, "agreement_between_methods": ["The barrier for hopping spans 0.217 eV among these 3 methods, or 18% of their mean size.", "The adsorption energy spans 0.602 eV among these 3 methods, or 10% of their mean size.", "They agree on the sign of each energy that more than one of them gives."], "rates_per_second": {"about": "At 25, 100, 250 and 400 °C, for crossing one copy of that saddle from the site that its barrier counts from, by transition-state theory with no tunnelling or recrossing. Every method takes rev-vdW-DF2's prefactors, which treat the adatom alone, on a held slab, as a quantum harmonic oscillator. The prefactors haven't been checked against measurements, and an error of 0.1 eV in a barrier changes a rate 49-fold at 25 °C and 5.6-fold at 400 °C.", "hopping, in the easiest direction": {"prefactor": "6.6e12, 7.4e12, 8.2e12, 8.6e12 (from vibrations of 8.0, 11.0 and 13.0 THz at the site, and 4.7 and 26.7 THz across the saddle)", "rev-vdW-DF2": "1.8e-10, 6.9e-6, 1.1e0, 8.7e2", "r²SCAN+rVV10": "1.2e-7, 1.3e-3, 4.7e1, 1.6e4", "RPBE": "8.4e-7, 5.9e-3, 1.4e2, 3.6e4", "fastest_over_slowest": "4.7e3, 8.5e2, 1.2e2, 42"}, "hopping, in any other direction": {"prefactor": "2.8e12, 3.1e12, 3.3e12, 3.5e12 (from vibrations of 8.0, 11.0 and 13.0 THz at the site, and 15.4 and 20.2 THz across the saddle)", "rev-vdW-DF2": "1.9e-27, 1.6e-19, 1.6e-10, 1.6e-5", "r²SCAN+rVV10": "1.8e-27, 1.5e-19, 1.5e-10, 1.5e-5", "RPBE": "8.6e-26, 3.3e-18, 1.4e-9, 8.5e-5", "fastest_over_slowest": "49, 22, 9.2, 5.6"}}, "routes_in_rev-vdW-DF2": {"barrier for hopping, in the easiest direction": "On the corrected potential the route has 2 moves, of 2.5 and 2.5 Å, and advances by (-3.0, 3.0) Å.", "barrier for hopping, in any other direction": "On the corrected potential the route has 3 moves, of 2.1, 1.4 and 2.1 Å, and advances by (3.0, 3.0) Å."}, "sites_and_saddles_in_rev-vdW-DF2": {"lowest site": {"nearest_neighbours_A": "2 Mo at 2.11, 2 Mo at 2.16", "height_over_the_clean_slab's_outermost_atom_A": 0.55, "most_displaced_atom_of_the_slab": "Mo, by 0.18 Å", "adatom's_Bader_charge_e": -1.25, "adatom's_Hirshfeld_moment_muB": 0.0, "change_in_the_work_function_eV": 0.06, "atoms_around_the_adatom_A": "N 0.00 0.00 0.00; Mo -1.37 1.38 -0.83; Mo 1.38 -1.37 -0.83; Mo -1.41 -1.41 -0.84; Mo 1.41 1.41 -0.84; Mo 0.00 0.00 -2.74; N 0.00 -3.07 -0.56; N -3.07 0.00 -0.56; N 3.07 0.00 -0.56; N 0.00 3.07 -0.56; N 1.51 -1.51 -2.84; N -1.51 1.51 -2.84; Mo 0.00 -2.99 -2.72; Mo -2.99 0.00 -2.72; Mo 2.99 0.00 -2.73; Mo 0.00 3.00 -2.73"}, "saddle of the hop in the easiest direction": {"energy_over_the_lowest_site_eV": 1.335, "nearest_neighbours_A": "1 Mo at 1.70", "height_over_the_clean_slab's_outermost_atom_A": 1.55, "most_displaced_atom_of_the_slab": "Mo, by 0.47 Å", "adatom's_Bader_charge_e": -0.9, "adatom's_Hirshfeld_moment_muB": 0.0, "change_in_the_work_function_eV": 0.32, "adatom's_rough_share_of_the_motion_along_the_path": 0.9, "atoms_around_the_adatom_A": "N 0.00 0.00 0.00; Mo -0.44 0.75 -1.46; Mo -0.61 -2.02 -1.92; N -2.18 -0.57 -1.79; N 0.89 2.48 -1.72; Mo 2.40 0.96 -1.95; Mo 2.39 -2.06 -1.86; Mo 0.87 -0.54 -3.60; N 0.88 -3.56 -1.56; N -0.63 0.96 -3.84"}, "saddle of the hop in another direction": {"energy_over_the_lowest_site_eV": 2.317, "nearest_neighbours_A": "1 N at 1.37, 1 Mo at 1.97", "height_over_the_clean_slab's_outermost_atom_A": 0.85, "most_displaced_atom_of_the_slab": "N, by 0.37 Å", "adatom's_Bader_charge_e": -0.72, "adatom's_Hirshfeld_moment_muB": 0.0, "change_in_the_work_function_eV": 0.06, "adatom's_rough_share_of_the_motion_along_the_path": 0.86, "atoms_around_the_adatom_A": "N 0.00 0.00 0.00; N -0.74 0.74 -0.88; Mo 1.13 -1.13 -1.14; Mo -2.02 -1.06 -1.11; Mo 1.06 2.02 -1.11; Mo -0.48 0.48 -3.02; Mo -2.14 2.14 -1.20; N 2.58 -2.58 -0.86; N -1.96 -1.01 -3.12; N 1.01 1.96 -3.12; Mo -0.45 -2.50 -2.91; Mo 2.50 0.45 -2.91"}, "other site 1": {"energy_over_the_lowest_site_eV": 1.289, "nearest_neighbours_A": "1 Mo at 1.67", "height_over_the_clean_slab's_outermost_atom_A": 1.83, "most_displaced_atom_of_the_slab": "Mo, by 0.45 Å", "adatom's_Bader_charge_e": -0.82, "adatom's_Hirshfeld_moment_muB": 0.0, "change_in_the_work_function_eV": 0.41, "atoms_around_the_adatom_A": "N 0.00 0.00 0.00; Mo -0.01 0.01 -1.67; N -1.55 -1.53 -2.05; N 1.53 1.55 -2.05; Mo 2.98 0.03 -2.24; Mo -0.03 -2.99 -2.24; Mo -3.01 -0.01 -2.24; Mo 0.01 3.01 -2.24; N -0.01 0.01 -4.13"}}, "clean_surface": {"work_function_eV": {"rev-vdW-DF2": 4.14, "r²SCAN+rVV10": 3.77, "RPBE": 3.64}, "top_layer's_d_band_centre_from_the_Fermi_level_eV": {"rev-vdW-DF2": {"Mo": -0.27}}, "largest_Hirshfeld_moment_of_an_atom_muB": {"rev-vdW-DF2": 0.0, "r²SCAN+rVV10": 0.51, "RPBE": 0.0}}, "free_atom": {"moment_muB": {"rev-vdW-DF2": 3.0, "r²SCAN+rVV10": 3.0, "RPBE": 3.0}}, "notes_on_the_results": {"doubts": ["The clean slab is magnetic in r²SCAN+rVV10 (up to 0.51 μB on an atom), but not in rev-vdW-DF2 and RPBE. That magnetism may be an error of the functional, which its values then carry."]}, "run_times": ["r²SCAN+rVV10 relaxation of a clean slab (96 atoms): 3,805 s on 16 vCPUs (AMD EPYC).", "rev-vdW-DF2 relaxation of a clean slab, 2 runs (96 atoms): 217 to 707 s each on 16 vCPUs (AMD EPYC).", "search for sites and paths on the learned potential PET-MAD-S v1.6.0 (97 atoms): 265 s on 8 vCPUs (Intel Xeon).", "rev-vdW-DF2 single points that steer the search in the DFT code, 4 runs (97 atoms): 92 to 551 s each on 16 vCPUs (AMD EPYC, Intel Xeon, Intel Xeon 6975P-C).", "search for sites and paths on the learned potential PET-OMat-S v1.0.0, corrected to the DFT points so far, 4 runs (97 atoms): 165 to 343 s each on 8 vCPUs (AMD EPYC, Intel Xeon).", "rev-vdW-DF2 points that settle a minimum, and its search for lower states, in the DFT code, 2 runs (97 atoms): 664 to 1,541 s each on 16 vCPUs (AMD EPYC, Intel Xeon).", "rev-vdW-DF2 points that settle a saddle, and its search for lower states, in the DFT code, 3 runs (97 atoms): 860 to 1,301 s each on 16 vCPUs (Intel Xeon, Intel Xeon 6975P-C).", "rev-vdW-DF2 single point of a clean slab, with the search for lower states, in the DFT code (96 atoms): 525 s on 16 vCPUs (AMD EPYC).", "rev-vdW-DF2 states of a free atom in the DFT code (1 atoms): 34 s on 8 vCPUs (AMD EPYC).", "rev-vdW-DF2 single points for the adatom's vibrations in the DFT code, 3 runs (97 atoms): 315 to 394 s each on 16 vCPUs (AMD EPYC, Intel Xeon 6975P-C).", "r²SCAN+rVV10 single point of a clean slab, with the search for lower states, in the DFT code (96 atoms): 1,159 s on 16 vCPUs (AMD EPYC).", "r²SCAN+rVV10 states of a free atom in the DFT code (1 atoms): 41 s on 8 vCPUs (AMD EPYC).", "r²SCAN+rVV10 points that settle a minimum, and its search for lower states, in the DFT code (97 atoms): 1,348 s on 32 vCPUs (AMD EPYC 9755).", "r²SCAN+rVV10 points that settle a saddle, and its search for lower states, in the DFT code, 2 runs (97 atoms): 1,493 to 1,956 s each on 32 vCPUs (AMD EPYC 9755, Intel Xeon).", "RPBE relaxation of a clean slab, 2 runs (96 atoms): 234 to 774 s each on 16 vCPUs (AMD EPYC).", "RPBE single point of a clean slab, with the search for lower states, in the DFT code (96 atoms): 645 s on 16 vCPUs (AMD EPYC).", "RPBE states of a free atom in the DFT code (1 atoms): 16 s on 8 vCPUs (AMD EPYC).", "RPBE points that settle a minimum, and its search for lower states, in the DFT code (97 atoms): 846 s on 16 vCPUs (Intel Xeon 6975P-C).", "RPBE points that settle a saddle, and its search for lower states, in the DFT code, 2 runs (97 atoms): 754 to 955 s each on 16 vCPUs (AMD EPYC, Intel Xeon)."]}